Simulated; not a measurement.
{"formula": "C15H10ClNOS2", "space_group": "P-1", "property": "band gap", "method": {"name": "HSE06, without phonons or spin–orbit coupling, but for the values that name the coupling", "program": "dft", "known_error": ""}, "notes": ["Coordinates of k are in the reciprocal axes of the conventional cell."], "structure": {"cell": {"a": 8.046, "b": 7.914, "c": 10.525, "alpha": 91.27, "beta": 97.2, "gamma": 94.36}, "sites": [["C", "2i", 0.0042, 0.2261, 0.4986], ["C", "2i", 0.0865, 0.6328, 0.7372], ["C", "2i", 0.076, 0.406, 0.3254], ["C", "2i", 0.1184, 0.332, 0.4432], ["C", "2i", 0.1565, 0.8103, 0.5662], ["C", "2i", 0.1533, 0.9511, 0.1538], ["C", "2i", 0.2018, 0.7409, 0.6844], ["C", "2i", 0.195, 0.5274, 0.2681], ["C", "2i", 0.2091, 0.8665, 0.053], ["C", "2i", 0.2618, 0.9964, 0.2662], ["C", "2i", 0.2779, 0.3571, 0.0609], ["C", "2i", 0.3769, 0.8278, 0.0648], ["C", "2i", 0.3935, 0.2732, 0.9867], ["C", "2i", 0.428, 0.9576, 0.2809], ["C", "2i", 0.4858, 0.8737, 0.1793], ["H", "2i", 0.0411, 0.1729, 0.591], ["H", "2i", 0.0235, 0.9815, 0.1468], ["H", "2i", 0.1216, 0.5757, 0.8285], ["H", "2i", 0.1256, 0.8264, 0.9672], ["H", "2i", 0.1298, 0.5869, 0.1859], ["H", "2i", 0.2457, 0.8928, 0.5227], ["H", "2i", 0.2145, 0.0641, 0.3429], ["H", "2i", 0.2521, 0.6255, 0.3381], ["H", "2i", 0.3266, 0.7678, 0.7359], ["H", "2i", 0.4896, 0.0074, 0.6315], ["O", "2i", 0.132, 0.3707, 0.0181], ["N", "2i", 0.4497, 0.7445, 0.9734], ["S", "2i", 0.3172, 0.1915, 0.8335], ["S", "2i", 0.374, 0.4326, 0.2134], ["Cl", "2i", 0.3216, 0.3699, 0.5225]], "relaxed_in": "r²SCAN+rVV10", "starting_structure": "a measured one from the Crystallography Open Database"}, "values": {"band_gap_eV": 3.39, "gap_type": "indirect", "valence_top_at": "zone-boundary point k = (0, 0.5, 0)", "conduction_bottom_at": "zone-boundary point k = (0, 0, 0.5)", "least_direct_gap_eV": 3.44, "least_direct_gap_at": "zone-boundary point k = (0, 0.5, −0.5)", "band_gap_with_spin_orbit_eV": 3.39}, "ground_state": {"method": "r²SCAN+rVV10", "program": "dft", "energy_above_hull_meV_per_atom": 243, "band_gap_eV": 2.67, "magnetic_order": "none"}, "notes_on_the_results": {"notes": ["Spin–orbit coupling doesn't change the gap in r²SCAN on this structure, and so is taken not to change HSE06's.", "The remaining notes are on the crystal's structure and ground state.", "Its volume ends 7% smaller than in the measured structure from which it began. The calculation leaves out thermal and zero-point expansion."]}, "run_times": {"this_property": ["HSE06 single point with band energies (60 atoms, 18 k-points, bands at 7 k-points): 65 s on 32 vCPUs (Intel Xeon).", "r²SCAN single point, 2 runs (60 atoms): 15 s (18 k-points) and 32 s (60 k-points) on 16 vCPUs (Intel Xeon).", "r²SCAN single point with band energies, 2 runs (60 atoms, 18 k-points): 25 s (bands at 43 k-points) and 69 s (bands at 65 k-points) on 16 vCPUs (Intel Xeon).", "r²SCAN+SOC single point with band energies (60 atoms, 18 k-points, with a search for the band edges over many further k-points): 57 s on 16 vCPUs (Intel Xeon).", "Together these used 87 vCPU-minutes.", "Of these, the runs added for a study of the band edges with spin–orbit coupling (methods run: r²SCAN, r²SCAN+SOC) used 53 vCPU-minutes.", "A calculation may also rest on runs that weren't added for it."]}}